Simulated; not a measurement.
{"formula": "V2Mo4Ge3C3", "space_group": "C2/c", "property": "relaxed structure and formation energy", "method": {"name": "r²SCAN", "program": "dft", "known_error": "On alloys and other crystals with few anions or none in our tests, it missed measured formation enthalpies by 0.05 eV per atom and volumes by 1.5% on average. Its competing phases and elements may have used any of our builds. Put on one zero, their energies agreed within 0.13 meV per atom in nine of ten, but about one magnetic run in fifty ended in another state."}, "notes": ["A learned potential took the relaxation's first steps, and DFT finished it. No distortion of lower symmetry was looked for, except any that an order of spins or orbitals brings, so the crystal may be unstable against one.", "The hull is built from a list of measured and predicted phases of these elements, in the same method. Most of those were relaxed by a learned potential and then loosely by DFT, which in a few left the potential's cell as it was.", "In our tests the cohesive energies of 22 transition metals missed by 0.4 eV per atom on average, and a compound carries its elements' errors in proportion.", "The states at the Fermi level are averaged over about 0.1 eV.", "A label such as Mo1 counts that element's sites, in the structure's order.", "The formation energy is relative to bcc V, bcc Mo, diamond Ge and graphite.", "Our list of phases has no other structure of this formula, so none was compared."], "structure": {"cell": {"a": 9.314, "b": 5.383, "c": 12.588, "beta": 104.25}, "sites": [["V", "8f", 0.0567, 0.0856, 0.9135], ["Mo", "8f", 0.1141, 0.4224, 0.0917], ["Mo", "8f", 0.2166, 0.4141, 0.4084], ["Ge", "4e", 0, 0.5992, 0.25], ["Ge", "8f", 0.1589, 0.0762, 0.2493], ["C", "4c", 0.25, 0.25, 0], ["C", "8f", 0.0793, 0.238, 0.5]], "relaxed_in": "r²SCAN", "before_relaxation": {"source": "a calculated one from the Open Quantum Materials Database", "space_group": "C2/c", "cell": {"a": 9.317, "b": 5.377, "c": 12.75, "beta": 104.1}, "sites": [["V", "8f", 0.0569, 0.0857, 0.9149], ["Mo", "8f", 0.1141, 0.4213, 0.0917], ["Mo", "8f", 0.2167, 0.4145, 0.4083], ["Ge", "4e", 0, 0.6015, 0.25], ["Ge", "8f", 0.1574, 0.0731, 0.2494], ["C", "4c", 0.25, 0.25, 0], ["C", "8f", 0.0802, 0.2402, 0.5]]}}, "values": {"formation_energy_eV_per_atom": -0.229, "energy_above_hull_meV_per_atom": 78, "cohesive_energy_eV_per_atom": 5.76, "band_gap_eV": 0.0, "states_at_fermi_level_per_eV_per_atom": 0.54, "unenhanced_sommerfeld_coefficient_mJ_per_K2_per_mol_of_atoms": 1.26, "density_g_per_cm3": 8.03, "volume_Å3_per_atom": 12.74, "magnetic_order": "none", "dimensions_of_bonding": 3, "is_polar": false, "nearest_neighbours_Å": {"V–C": 2.04, "Mo–C": 2.13, "V–Ge": 2.62}, "neighbours": {"V": "3 C (2 at 2.04 and 1 at 2.06 Å), 3 Ge (1 at 2.62, 1 at 2.63 and 1 at 2.64 Å), 1 V at 2.80 Å and 8 Mo at 2.83 to 3.16 Å", "Mo1 and Mo2": "3 C at 2.13 to 2.14 Å, 3 Ge at 2.66 to 2.68 Å, 4 V at 2.83 to 3.16 Å and 5 Mo at 2.85 to 3.16 Å", "Ge1 and Ge2": "2 V at 2.62 to 2.64 Å, 4 Mo at 2.66 to 2.68 Å and 2 Ge at 2.96 to 2.97 Å", "C1": "2 V at 2.06 Å and 4 Mo at 2.13 Å [CV₂Mo₄ octahedron, angles 84 to 96°]", "C2": "2 V at 2.04 Å and 4 Mo (2 at 2.13 and 2 at 2.14 Å) [CV₂Mo₄ octahedron, angles 83 to 98°]"}, "lowest_mixture_of_other_formulas": [{"formula": "MoGe2", "space_group": "Pnma", "share_of_atoms": 0.317, "formation_energy_eV_per_atom": -0.144, "structure_is_from": "the Materials Project"}, {"formula": "V6C5", "space_group": "P3_112", "share_of_atoms": 0.306, "formation_energy_eV_per_atom": -0.662, "structure_is_from": "the Materials Project"}, {"formula": "MoC", "space_group": "P-6m2", "share_of_atoms": 0.222, "formation_energy_eV_per_atom": -0.159, "structure_is_from": "the Materials Project"}, {"formula": "Mo3Ge", "space_group": "Pm-3n", "share_of_atoms": 0.156, "formation_energy_eV_per_atom": -0.155, "structure_is_from": "the Materials Project"}], "energy_above_that_mixture_meV_per_atom": 78}, "notes_on_the_results": {"notes": ["Through its 3 C, V shares edges with 1 V and 2 Mo, and corners with 1 V (V–C–V 180°) and 8 Mo. Through its 3 C, each Mo shares edges with 1 V and 2 Mo, and corners with 4 V and 5 Mo (Mo–C–Mo 92 to 180°). That count leaves out Ge.", "No lower state came from starting with parallel or opposed spins."]}, "run_times": {"relaxation_and_ground_state": ["The learned potential PET-OMat, first guess at the structure, which DFT may not use (24 atoms): 11 s on 4 vCPUs (AMD EPYC).", "r²SCAN single point, 12 runs: from 12 s (24 atoms, 120 k-points, light settings) to 1.8 min (48 atoms, 60 k-points, spin-polarised, light settings) on 16 vCPUs (Intel Xeon), summing to 8.4 min.", "r²SCAN relaxation, 2 runs (24 atoms): 20 s (120 k-points, 5 steps) and 48 s (288 k-points, 4 steps) on 16 vCPUs (Intel Xeon).", "r²SCAN single point with band energies (24 atoms, 180 k-points, bands at 219 k-points): 80 s on 16 vCPUs (Intel Xeon).", "Together these used 2.9 vCPU-hours."]}}